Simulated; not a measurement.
{"formula": "Y3Mg3PdCu2", "space_group": "P-62m", "property": "optical response and colour of a metal", "method": {"name": "r²SCAN", "program": "dft", "known_error": "In our tests on 21 metals, its reflectance near 633 nm missed the measured one by 4 percentage points in the median, but by 19 to 28 in copper, TiN and AuAl₂, and in an earlier test by 38 in VN."}, "notes": ["The spectrum is that of independent particles, without local fields or spin–orbit coupling. The free electrons' damping isn't calculated, but taken as 0.1 eV. The transitions between bands are smeared by 0.1 eV, and their lifetimes, which would smooth peaks and dips, are left out.", "A reflectance is a flat surface's at normal incidence, and the colour is that of its mirror reflection in daylight. They and ε are means over polarisations. The film is free-standing and has that mean ε, and the sunlight is AM1.5G. The sphere is far smaller than the wavelength, and a value for a range is a mean over photon energy. The dip is the lowest clear local minimum from 390 to 750 nm, and its place is only rough.", "r²SCAN puts the filled d bands of Cu too high, so any transitions from them begin too low, in a true metal by some tenths of an eV.", "The lowest plasmon is taken as the first energy at which ε₁ rises through zero with an ε₂ under 2, or under 5 if that zero is sharp. The strongest peak of energy loss can lie far higher. Over 8 eV ε₁ often grazes zero, so the plasmon can be many eV wide, and another zero could have counted. Its energy hasn't been tested against measurement."], "structure": {"cell": {"a": 7.428, "c": 4.053}, "sites": [["Y", "3f", 0.4135, 0, 0], ["Mg", "3g", 0.7571, 0, 0.5], ["Pd", "1a", 0, 0, 0], ["Cu", "2d", "1/3", "2/3", 0.5]], "relaxed_in": "r²SCAN", "starting_structure": "a calculated one from the Open Quantum Materials Database"}, "values": {"unscreened_plasma_energy_of_free_electrons_eV": 3.65, "least_unscreened_plasma_energy_over_polarisations_eV": 3.11, "polarisation_of_plasmon_and_onset": "along c", "lowest_plasmon_eV": 11.66, "interband_onset_eV": null, "reflectance_percent": {"450 nm": 46, "550 nm": 69, "633 nm": 66, "650 nm": 65}, "permittivity_at_633_nm": {"ε1": -10, "ε2": 18}, "dip_in_reflectance": {"wavelength_nm": 420, "reflectance_percent": 41}, "interband_ε2": {"0.5 eV": 101, "0.75 eV": 51, "1 eV": 32, "1.25 eV": 17, "1.5 eV": 15, "2 eV": 17, "3 eV": 8.0, "5 eV": 6.5}, "plasmonic_quality_−ε1/ε2_at_633_nm": 0.57, "colour_CIELAB": {"L*": 85, "a*": -6, "b*": 18, "C*": 19}, "sunlight_absorbed_by_an_opaque_piece_percent": 35, "daylight_through_a_10_nm_film_percent": 35, "width_of_hyperbolic_range_eV": 0.0, "absorption_of_a_small_sphere_in_water_um2_per_um3": {"400 to 700 nm": 27, "700 to 1350 nm": 6.2}, "mean_interband_ε2_from_800_to_2500_nm": 37}, "ground_state": {"method": "r²SCAN", "program": "dft", "energy_above_hull_meV_per_atom": 18, "magnetic_order": "none"}, "notes_on_the_results": {"notes": ["The free electrons' plasma energy is 3.65 eV (3.1 across c and 4.5 along c). The plasmon is given for light polarised along c, where the crystal conducts best. That polarisation's ε₁ first rises through zero at 2.92 eV, but with an ε₂ of 7.0 that is too damped to count as a plasmon. The lowest zero that is sharp, or has little loss, is the plasmon at 11.66 eV.", "Up to 8 eV, the mean ε₂ of the transitions between bands has local peaks of 21 at 1.8 eV, 9.1 at 3.2 eV and 6.5 at 5.0 eV. For light polarised along c, the ε₂ of the transitions between bands is already over 1 at 0.3 eV, the lowest energy that is looked at, so no onset is given. A clear window, in which it stays under 1 just above the plasmon, is looked for only where the plasmon lies under 5 eV.", "At 633 nm, depending on the polarisation, it reflects 65% across c and 68% along c, a contrast of 4 points by the unrounded values.", "Between 0.5 and 5 eV, a small sphere of it in water absorbs with its most prominent peak at 3.96 eV, where its cross-section for each volume is 93 μm² per μm³ and ε is −2.4 + 4.1i. The sphere's plasmon needs ε₁ near −3.5 and a small ε₂.", "From 4.45 eV to 4.74 eV, ε₁ is negative for one polarisation and positive for another, and that is the widest of several such stretches. But to count as hyperbolic it has to be larger in size than ε₂ in both, and no such range is 0.05 eV wide. Within that stretch it comes nearest at 4.56 eV, where ε is 0.30 + 5.0i across c and −0.84 + 5.2i along c."]}, "run_times": {"this_property": ["r²SCAN single point with independent-particle optics (9 atoms, 396 k-points, 138 bands, k·p interpolation between the k-points): 2.2 min on 4 vCPUs (Intel Xeon)."]}}